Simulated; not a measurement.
{"subject": "A step of wet etching: the Ge–H bond of GeH(GeH₃)₂–H, attacked in water by HF with H₃O⁺, with 3 further water molecules", "context": "The cluster is a free molecule that stands for one site of germanium, with no lattice to hold it. The etchant is met in acidified HF. Clusters and etchants are crossed systematically, so this needn't be a workable etch, and one step's rate isn't a film's etch rate.", "cluster_smiles": "[GeH3][GeH:1]([GeH3])[H:2]", "etchant_smiles": "[FH:3].[OH3+]", "numbered_atoms": "1 is the centre, 2 leaves it, and 3 or an atom like it attacks. Protons on N, O, S and halogens are free to move, so the names are of the starting forms.", "total_charge": 1, "method": {"search": "A learned potential (OrbMol-v2), with a correction for the solvent that we fitted to DFT, searched at random for the complexes, intermediates and saddles, with protons passing directly or by way of the other molecules. It kept only paths on which the named etchant breaks the named bond, though a water may bind the centre too, and which leave the cluster's other bonds whole. So an attack by another of the molecules, on another bond or on a capping group may be faster. Most of that search ran on a quicker network that we taught to copy the potential, which then refined the lowest. All structures are closed shells, so no path by way of radicals, or of the solid's own electrons and holes, was searched.", "structures_and_vibrations": "B3LYP-D4 in PySCF, in a C-PCM continuum of water with SMD's radii (but at least 2 Å for metals), then converged the lowest candidates, followed each saddle downhill to both its ends by relaxations in short steps, and gave the vibrations, by differences of its forces. Its basis is def2-SVP on H to F, and def2-TZVP on heavier atoms without the main groups' f functions, with diffuse functions on N, chalcogens and halogens. Every structure, vibration and energy here is from DFT or beyond. ", "energies": "Final energies are single points by PySCF, in the def2-TZVPD basis with density fitting, in SMD's continuum of water at 25 °C, with SMD18's radii for Br and I and at least 2 Å for each metal. Elements past Kr have def2's scalar-relativistic core potentials, and there is no other relativity, no spin–orbit coupling and no counterpoise correction. The second continuum is C-PCM, with 1.2 times the van der Waals radii (1.32 Å for H, and at least 2.4 Å for metals) and no surface tensions. The values in a vacuum are on the same structures. There most ions with two or more negative charges don't bind their last electrons, which only the basis holds in. CCSD(T) is a composite estimate of its basis limit in a vacuum, with ωB97M-V's solvation energy added: Hartree–Fock in quadruple zeta, MP2's correlation extrapolated from triple and quadruple zeta (both by PySCF), and Psi4's DLPNO-CCSD(T) less its local MP2 in triple zeta, with its normal cut-offs, but for a tight one on pairs and looser ones on triples. The bases are jun-cc-pV(n+d)Z for H, B to F and Al to Cl, cc-pwCVnZ for the d block, and aug-cc-pwCVnZ less its highest diffuse shell for the heavier p block, with core potentials from Cu on. The d block's outer cores and the heavier p block's d shells are correlated, and other cores are frozen. On 14 small reactions of ours, the local approximation was 0.014 eV (0.6% of their mean size) from canonical CCSD(T) on average, and at most 0.04 eV (3%), and bound every complex a little too weakly.", "charges_and_bond_orders": "Charges, Wiberg's bond orders (both in intrinsic atomic orbitals) and frontier levels are ωB97M-V's in SMD. Atoms are numbered by their lines in that point's own structure, and angles are in degrees.", "free_energies": "A free energy adds to each method's energy the zero-point and thermal terms of a rigid rotor and harmonic oscillator, with Grimme's free-rotor entropy for soft modes, at 1 mol/L. Each state is the lowest arrangement that was found for it, with no symmetry number or entropy of conformers, so values are for one bond. Changes of conformer and of hydrogen bonds, the moves of protons away from an intermediate's centre or within the reactants' and products' complexes, and a metal's uptake of water are all taken to be fast.", "barriers_and_rates": "The barrier is the largest rise in free energy along the path, from the separate reactants, their complex, or any intermediate that is reached before that rise's top. B3LYP-D4, with estimated thermal terms, judges which minima off the path are so reached. But where such a minimum seemed deep enough to raise the barrier, and its way in lay within about 30 kJ/mol of that top, ωB97M-V at 25 °C settles it for all methods. Every method's barrier is along the path that is lowest by ωB97M-V, which needn't be its own lowest. Rates are Eyring's, with no tunnelling or recrossing. The continuum is that of pure water at 25 °C at every temperature, which is a rough stand-in for a hot or concentrated bath, and its own entropy is counted in the energy. Bringing molecules together costs a gas's entropy here, so a barrier from the separate reactants probably grows too fast with temperature, by roughly 15 kJ/mol in 100 K, and these rates give no reliable activation energy."}, "known_errors": "These calculations missed their check against measurements, in every method. On 31 measured rates of molecules in water, ωB97M-V's barriers are 13 kJ/mol (17%) off on average, which is over a hundredfold in rate. It orders 49 of 53 clearly different pairs of molecules' rates rightly, but its differences are about as far off as the measured ones are large. Against 19 etch rates of Si, Ge and their compounds, each taken as one site's barrier, it's 27 kJ/mol (30%) off, and orders only 16 of 21 clear pairs rightly, so it doesn't predict selectivities. Its 22 activation energies are 30 kJ/mol (51%) too low on average. No molecule tested an oxidation, fluoride's attack on Si, or any bond of Si or Ge but Si–O, and nothing tested HfO₂, ZrO₂, a low-k film or any III–V compound but AlN. For bonds of Ge, ωB97M-V rightly makes SiGe slower than Si in TMAH, but with a barrier 40 kJ/mol (46%) too high. That of Ge in H₂O₂ is 57 (83%) too high, which wrongly makes it slower than Si there, though it really etches far faster. In our own tests, three new searches in place of the one, with an earlier and less thorough way of following them up, moved 102 barriers by 4 kJ/mol (6%) on average, 13 of them by over 10, and by at most 26. Converging and vibrating the structures again in a triple-zeta basis on every atom moved 21 smaller cases' barriers by 1.2 kJ/mol (1.4%) on average, and by at most 4. The forces leave out the grid's response. Adding it, on a finer grid, moved 34 structures' free energies by 0.3 kJ/mol on average (0.4% of a typical barrier), and by at most 3.", "separate_reactants": {"about": "The zero of every level is the cluster alone at 1 mol/L, and the etchant together with its waters at 1 mol/L, each in the continuum. That leaves out the coming together of HF and H₃O⁺ from a dilute bath, whose free energy is +21 kJ/mol by ωB97M-V at 1 mol/L, from three waters round each.", "cluster": {"centre": "Ge2", "centre's_charge": 0.15, "centre's_neighbours": [{"atoms": "Ge2–H7", "group": "H, which leaves", "length_ang": 1.546, "bond_order": 0.97, "charge": -0.08}, {"atoms": "Ge2–Ge1", "group": "GeH₃", "length_ang": 2.437, "bond_order": 0.99, "charge": 0.28, "angle_from_the_leaving_atom": 110}, {"atoms": "Ge2–Ge3", "group": "GeH₃", "length_ang": 2.437, "bond_order": 0.99, "charge": 0.28, "angle_from_the_leaving_atom": 110}, {"atoms": "Ge2–H8", "group": "H", "length_ang": 1.546, "bond_order": 0.97, "charge": -0.08, "angle_from_the_leaving_atom": 107}], "highest_filled_eV": -9.348, "lowest_empty_eV": 1.337}, "etchant_with_its_waters": {"molecules": "HF + H₃O⁺ + 3 H₂O", "highest_filled_eV": -12.274, "imaginary_modes_counted_as_real_per_cm": ["30i"]}}, "mechanism": "direct: no adduct of the new group was found to lie on the path", "lowest_path_found": [{"point": "the reactants' complex", "molecules": "Ge₃H₈ + HF + H₃O⁺ + 3 H₂O", "free_energy_at_25_C_kJ_per_mol": {"ωB97M-V": 29.5, "PBE0-D3(BJ)": 26.6, "r²SCAN-D4": 29.4, "LC-ωPBE-D3(BJ)": 26.4, "ωB97M-V in C-PCM": 63.5}, "energy_without_thermal_terms_by_ωB97M-V_kJ_per_mol": -27.5, "centre": "Ge2", "centre's_charge": 0.14, "centre's_neighbours": [{"atoms": "Ge2–H4", "group": "H, which leaves", "length_ang": 1.546, "bond_order": 0.97, "charge": -0.07}, {"atoms": "Ge2–Ge1", "group": "GeH₃", "length_ang": 2.437, "bond_order": 0.99, "charge": 0.27, "angle_from_the_leaving_atom": 109}, {"atoms": "Ge2–Ge3", "group": "GeH₃", "length_ang": 2.438, "bond_order": 1.0, "charge": 0.27, "angle_from_the_leaving_atom": 109}, {"atoms": "Ge2–H13", "group": "H", "length_ang": 1.543, "bond_order": 0.96, "charge": -0.08, "angle_from_the_leaving_atom": 107}]}, {"point": "saddle 1", "what": "Between the two ends of its descents, Ge2–F5 forms, Ge2–H4 breaks, H17 moves from F5 to O7, H21 moves from O7 to O9 and H24 moves from O8 to H4.", "unstable_mode_per_cm": "734i", "that_mode_mostly_changes": ["O8–H24", "H4–H24"], "free_energy_at_25_C_kJ_per_mol": {"ωB97M-V": 131.8, "PBE0-D3(BJ)": 130.1, "r²SCAN-D4": 121.1, "LC-ωPBE-D3(BJ)": 135.3, "ωB97M-V in C-PCM": 148.6}, "energy_without_thermal_terms_by_ωB97M-V_kJ_per_mol": 80.2, "centre": "Ge2", "centre's_charge": 0.37, "centre's_neighbours": [{"atoms": "Ge2–H4", "group": "H₂, which leaves", "length_ang": 1.789, "bond_order": 0.41, "charge": -0.14}, {"atoms": "Ge2–Ge1", "group": "GeH₃", "length_ang": 2.442, "bond_order": 0.97, "charge": 0.31, "angle_from_the_leaving_atom": 94}, {"atoms": "Ge2–Ge3", "group": "GeH₃", "length_ang": 2.44, "bond_order": 0.97, "charge": 0.3, "angle_from_the_leaving_atom": 96}, {"atoms": "Ge2–F5", "group": "F", "length_ang": 2.263, "bond_order": 0.2, "charge": -0.6, "hydrogen_bonds_accepted": 1, "angle_from_the_leaving_atom": 173}, {"atoms": "Ge2–H13", "group": "H", "length_ang": 1.539, "bond_order": 0.95, "charge": -0.06, "angle_from_the_leaving_atom": 88}], "other_changing_bonds": [{"atoms": "H4–H24", "length_ang": 0.945, "bond_order": 0.45}, {"atoms": "F5–H17", "length_ang": 1.21, "bond_order": 0.35}, {"atoms": "O7–H17", "length_ang": 1.144, "bond_order": 0.48}, {"atoms": "O7–H21", "length_ang": 1.024, "bond_order": 0.66}, {"atoms": "O8–H24", "length_ang": 1.331, "bond_order": 0.33}, {"atoms": "O9–H21", "length_ang": 1.552, "bond_order": 0.18}]}, {"point": "the products' complex", "molecules": "Ge₃H₇F + H₃O⁺ + H₂ + 3 H₂O", "free_energy_at_25_C_kJ_per_mol": {"ωB97M-V": 6.8, "PBE0-D3(BJ)": 18.2, "r²SCAN-D4": 12.2, "LC-ωPBE-D3(BJ)": 15.5, "ωB97M-V in C-PCM": 22.5}, "energy_without_thermal_terms_by_ωB97M-V_kJ_per_mol": -27.2, "centre": "Ge2", "centre's_charge": 0.61, "centre's_neighbours": [{"atoms": "Ge2–H4", "group": "H₂, which leaves", "length_ang": 6.607, "bond_order": 0, "charge": -0.01}, {"atoms": "Ge2–Ge1", "group": "GeH₃", "length_ang": 2.447, "bond_order": 0.97, "charge": 0.28}, {"atoms": "Ge2–Ge3", "group": "GeH₃", "length_ang": 2.443, "bond_order": 0.97, "charge": 0.29}, {"atoms": "Ge2–F5", "group": "F", "length_ang": 1.859, "bond_order": 0.53, "charge": -0.57, "hydrogen_bonds_accepted": 1}, {"atoms": "Ge2–H13", "group": "H", "length_ang": 1.543, "bond_order": 0.95, "charge": -0.07}], "imaginary_modes_counted_as_real_per_cm": ["22i"]}], "barrier": {"at_25_C_kJ_per_mol": {"ωB97M-V": 131.8, "PBE0-D3(BJ)": 130.1, "r²SCAN-D4": 121.1, "LC-ωPBE-D3(BJ)": 135.3, "ωB97M-V in C-PCM": 148.6}, "range_over_the_methods_kJ_per_mol": 27.5, "that_range_as_percent_of_ωB97M-V's_barrier": 21, "by_ωB97M-V_it_runs": "from the separate reactants to saddle 1", "its_parts_by_ωB97M-V_kJ_per_mol": {"energy_in_a_vacuum": 65.9, "the_continuum": 14.2, "zero_point_energy": -1.2, "thermal_enthalpy": 2.5, "minus_T_times_entropy": 50.4}, "the_same_rise_by_the_structures'_B3LYP-D4_kJ_per_mol": 129.9}, "rates": [{"celsius": 25, "barrier_by_ωB97M-V_kJ_per_mol": 131.8, "log10_of_the_rate_per_second_with_1_mol_per_L_of_etchant_with_its_parts_together": {"ωB97M-V": -10.3, "PBE0-D3(BJ)": -10.0, "r²SCAN-D4": -8.4, "LC-ωPBE-D3(BJ)": -10.9, "ωB97M-V in C-PCM": -13.2}}, {"celsius": 80, "barrier_by_ωB97M-V_kJ_per_mol": 141.5, "log10_of_the_rate_per_second_with_1_mol_per_L_of_etchant_with_its_parts_together": {"ωB97M-V": -8.1, "PBE0-D3(BJ)": -7.8, "r²SCAN-D4": -6.5, "LC-ωPBE-D3(BJ)": -8.6, "ωB97M-V in C-PCM": -10.6}}], "net_reaction": {"about": "That bond's reaction with the neutral reagent, between separate molecules in the continuum with no explicit water, each at 1 mol/L but for water, which is pure. Against eight measured equilibria, ωB97M-V's net reactions are 28 kJ/mol (109%) too favourable for the four in which HF replaces a borate's OH, and 6 (47%) off on average for the rest. Against the NBS tables (Wagman et al., J. Phys. Chem. Ref. Data 11, Suppl. 2, 1982), ωB97M-V in SMD hydrates a lone HF 14 kJ/mol (43%) too weakly, and a water 4 kJ/mol (16%) too strongly, which by itself makes the side with HF too high.", "smiles": "F + [GeH3][GeH2][GeH3] >> [F][GeH]([GeH3])[GeH3] + [H][H]", "free_energy_at_25_C_kJ_per_mol": {"ωB97M-V": -27.2, "PBE0-D3(BJ)": -18.7, "r²SCAN-D4": -31.8, "LC-ωPBE-D3(BJ)": -21.8, "CCSD(T)": -19.0, "ωB97M-V in C-PCM": -24.4}, "energy_without_thermal_terms_by_ωB97M-V_kJ_per_mol": -21.5}, "starts_in_the_search": 9306, "series": ["Ge–H, with H or GeH₃ on the centre, in which what changes is the number of GeH₃ groups on the centre", "MH–H with two M′H₃ groups, in which what changes is the elements M and M′", "GeH(GeH₃)₂–H with each etchant"], "structures_ang": {"the separate cluster": ["Ge 0.078 -1.775 1.013", "Ge -0.942 0.286 0.205", "Ge 0.616 1.564 -1.163", "H 1.325 -1.458 1.865", "H -0.905 -2.591 1.881", "H 0.518 -2.656 -0.175", "H -2.202 -0.053 -0.624", "H -1.400 1.145 1.406", "H -0.028 2.865 -1.689", "H 1.074 0.728 -2.376", "H 1.867 1.945 -0.344"], "the reactants' complex": ["Ge 0.852 1.655 1.734", "Ge -1.313 1.529 0.621", "Ge -1.252 2.618 -1.558", "H -2.380 2.214 1.505", "F -1.471 -2.970 -0.144", "O -0.982 -1.320 -2.017", "O -0.223 -2.191 1.704", "O 2.203 -1.633 0.697", "O 1.258 -0.441 -1.557", "H 1.997 1.445 0.723", "H 1.039 3.044 2.381", "H 0.985 0.588 2.842", "H -1.739 0.055 0.459", "H -2.479 2.236 -2.413", "H -1.236 4.152 -1.393", "H 0.018 2.211 -2.336", "H 0.700 -1.993 1.380", "H -1.623 -0.589 -1.944", "H 0.021 -0.909 -1.797", "H -1.215 -1.984 -1.290", "H -0.588 -1.334 1.983", "H -0.906 -2.613 0.715", "H 2.784 -2.399 0.558", "H 2.714 -1.013 1.243", "H 1.634 -0.866 -0.741", "H 1.201 0.508 -1.356"], "saddle 1": ["Ge 0.259 -2.294 -0.269", "Ge -0.385 -0.440 -1.722", "Ge -0.714 1.899 -1.111", "H 1.259 -0.231 -2.398", "F -2.549 -0.732 -1.130", "O 1.636 1.128 1.389", "O -2.864 -0.397 1.179", "O 2.843 0.475 -0.926", "O -0.634 -0.136 2.439", "H 0.754 -3.445 -1.168", "H -0.947 -2.774 0.555", "H 1.399 -1.868 0.669", "H -0.848 -0.836 -3.135", "H -1.770 2.493 -2.063", "H 0.603 2.682 -1.255", "H -1.222 2.007 0.335", "H -2.718 -0.551 0.055", "H 2.285 1.050 2.108", "H 1.434 2.078 1.344", "H -0.312 -1.014 2.696", "H -1.958 -0.273 1.641", "H -3.369 0.422 1.320", "H 3.399 -0.304 -0.750", "H 1.885 0.059 -1.752", "H 0.134 0.303 2.006", "H 2.399 0.699 -0.057"], "the products' complex": ["Ge -1.815 -1.403 0.955", "Ge -0.926 0.042 2.719", "Ge 1.350 -0.336 3.521", "H 1.608 1.170 -3.278", "F -0.846 1.721 1.925", "O -0.164 -1.195 -2.462", "O 0.372 1.872 -0.366", "O -1.262 1.327 -2.233", "O 1.650 -0.300 -0.589", "H -0.675 -2.227 0.335", "H -2.858 -2.352 1.573", "H -2.478 -0.528 -0.122", "H -1.937 0.346 3.844", "H 2.263 -0.725 2.345", "H 1.882 0.944 4.190", "H 1.315 -1.487 4.543", "H 0.167 -1.497 -3.323", "H 1.985 1.251 -3.933", "H 1.063 -0.751 -1.243", "H -0.736 -1.912 -2.141", "H -0.328 1.736 -1.119", "H 0.948 1.003 -0.394", "H -0.947 0.413 -2.439", "H -1.111 1.845 -3.039", "H 1.591 -0.824 0.226", "H -0.112 1.868 0.506"]}, "run_times": ["search by a learned potential (OrbMol-v2) plus a model of solvation (26 atoms): 888 s on 32 vCPUs (AMD EPYC).", "convergence of saddles, with the descents to their ends, by B3LYP-D4 in C-PCM water, in PySCF (26 atoms): 937 s on 8 vCPUs (AMD EPYC).", "relaxation of the lowest candidates by B3LYP-D4 in C-PCM water, in PySCF, 2 runs (26 atoms): 567 to 603 s each on 8 vCPUs (AMD EPYC).", "vibrations by B3LYP-D4 in C-PCM water, in PySCF, 3 runs (26 atoms): 900 to 1,114 s each on 16 vCPUs (AMD EPYC, Intel Xeon).", "search by a learned potential (OrbMol-v2) plus a model of solvation, 3 runs (11 to 15 atoms): 69 to 392 s each on 16 vCPUs (AMD EPYC).", "relaxation of the lowest candidates by B3LYP-D4 in C-PCM water, in PySCF, 5 runs (2 to 15 atoms): 12 to 165 s each on 4 vCPUs (AMD EPYC, Intel Xeon).", "vibrations by B3LYP-D4 in C-PCM water, in PySCF, 5 runs (2 to 15 atoms): 4 to 311 s each on 4 vCPUs (AMD EPYC).", "search by a learned potential (OrbMol-v2) plus a model of solvation, 2 runs (2 atoms): 11 to 13 s each on 4 vCPUs (AMD EPYC).", "def2-TZVPD single points in PySCF, in four functionals in SMD water, and in ωB97M-V also in C-PCM and a vacuum, 8 runs (2 to 26 atoms): 5 to 970 s each on 4 vCPUs (AMD EPYC, Intel Xeon)."]}